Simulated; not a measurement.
{"formula": "Cs3CdPu2S6", "space_group": "C2/m", "property": "magnetic ground state among collinear orders", "method": {"name": "r²SCAN+rVV10", "program": "dft", "known_error": "On compounds of Ce, Yb and the actinides in our tests, it told rightly whether a magnet has a net moment or is an antiferromagnet in 29 of 41, and gave moments to 30 of 43 that have no magnetic order."}, "notes": ["The moments are spins alone, and a site's is that within a sphere whose radius is about 0.4 of its atom's shortest bond.", "A label such as S1 counts that element's sites, in the structure's order.", "The values with spin–orbit coupling rest on a further run, with no atom moved and the spins started along c. All the others leave it out. A small change in an actinide's spin doesn't show that the coupling matters little.", "The polarisation is averaged over about 0.1 eV.", "A partly filled 5f shell has several states in r²SCAN, and a calculation can end in one that is up to 0.1 eV per atom above the lowest, with another gap and another ranking of the magnetic orders.", "The moments on plutonium are the spins alone, without the orbital moment, which opposes the spin and is usually as large or larger. The real moments on plutonium, and their order, may be quite different, or they may vanish. With five 5f electrons plutonium's real moment is about 1 μB at most, and with six it is zero, so a larger spin here doesn't mean a larger real moment.", "r²SCAN+rVV10 can give a metal moments that are too large, or that the real one lacks, and can choose the wrong order."], "caution": "Some of these results are doubtful; see the notes after them.", "values": {"magnetic_order": "ferromagnetic", "kind_of_order_is_decided_in_this_method": false, "net_moment_μB_per_formula_unit": 9.0, "magnetisation_T": 0.3, "site_moments_μB": {"Pu": 4.4, "S1": -0.07, "S2": -0.07}, "spin_polarisation_at_fermi_level_percent": 100, "whole_band_gap_of_the_insulating_spin_eV": 3.02, "with_spin_orbit": {"sizes_of_spin_moments_μB": {"Pu": 4.2}, "net_spin_moment_μB_per_formula_unit": 8.69}, "without_it_on_the_same_k_points": {"sizes_of_spin_moments_μB": {"Pu": 4.41}, "net_spin_moment_μB_per_formula_unit": 9.0}, "list_of_orders_from_another_structure_or_filling": [{"order": "spins opposed in half of the Pu–Pu pairs at 4.07 Å, none at 4.11 Å and none at 8.33 Å", "energy_meV_per_magnetic_atom": -19.8}, {"order": "spins opposed in half of the Pu–Pu pairs at 4.07 Å, none at 4.11 Å and half at 8.33 Å", "energy_meV_per_magnetic_atom": -14.7}, {"order": "spins opposed in half of the Pu–Pu pairs at 4.07 Å, all at 4.11 Å and half at 8.33 Å", "energy_meV_per_magnetic_atom": -8.8}, {"order": "parallel spins", "energy_meV_per_magnetic_atom": 0}, {"order": "spins opposed in all of the Pu–Pu pairs at 4.07 Å, none at 4.11 Å and none at 8.33 Å", "energy_meV_per_magnetic_atom": 16.3}]}, "structure": {"cell": {"a": 7.086, "b": 12.23, "c": 8.32, "beta": 106.11}, "sites": [["Cs", "2a", 0, 0, 0], ["Cs", "4g", 0, 0.3383, 0], ["Cd", "2d", 0, 0.5, 0.5], ["Pu", "4h", 0, 0.1671, 0.5], ["S", "4i", 0.2233, 0, 0.6795], ["S", "8j", 0.2312, 0.3303, 0.6846]], "relaxed_in": "r²SCAN+rVV10", "starting_structure": "a calculated one from the Alexandria database"}, "ground_state": {"method": "r²SCAN+rVV10", "program": "dft", "energy_above_hull_meV_per_atom": 20}, "notes_on_the_results": {"notes": ["By their coarse meshes of k-points, the list's energies can be several meV off.", "The runs in the list of orders had another structure, spin state or filling of the orbitals than the ground state, so their energies don't measure the coupling of its spins.", "The magnetic order is undecided, since an order that lay near or below parallel spins in rougher runs has no final run on this structure. The values are for the lowest that has one.", "This is the lowest state found from 11 collinear starts. The list's distances and energies, per Pu, are from rougher runs with fewer k-points, on the structure to which parallel spins first relaxed. With the two compared states relaxed and with the full k-points, the best other state lies 4.5 meV per Pu higher. The list leaves out further states, from +0.2 up.", "Parallel spins gain 31 meV per Pu by a distortion that changes the crystal's symmetry, to which an opposed order led. Much of that gain may come from another filling of the f orbitals, and not from the atoms' moves.", "A distortion to a lower symmetry shifts atoms by up to 0.03 Å, which is averaged out in the structure that is given.", "Another order, which lay 8.8 meV per Pu below parallel spins in the rougher runs, has no final run on this state's structure. So their lead may be smaller.", "The ground state's Fermi level lies about 0.1 eV above a gap of about 0.6 eV, with 1 electron between them for every 12 atoms. It is a half-metal, with its gap in the minority spin. r²SCAN puts the filled 5f levels of plutonium too high and the empty ones too low, which can close a gap, and then makes its magnetic order and spin polarisation unreliable."]}}